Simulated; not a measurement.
{"formula": "SrZn2Al3", "space_group": "P6/mmm", "property": "optical response and colour of a metal", "method": {"name": "r²SCAN", "program": "dft", "known_error": "In our tests on 21 metals, its reflectance near 633 nm missed the measured one by 4 percentage points in the median, but by 19 to 28 in copper, TiN and AuAl₂, and in an earlier test by 38 in VN."}, "notes": ["The spectrum is that of independent particles, without local fields or spin–orbit coupling. The free electrons' damping isn't calculated, but taken as 0.1 eV. The transitions between bands are smeared by 0.1 eV, and their lifetimes, which would smooth peaks and dips, are left out.", "A reflectance is a flat surface's at normal incidence, and the colour is that of its mirror reflection in daylight. They and ε are means over polarisations. The film is free-standing and has that mean ε, and the sunlight is AM1.5G. The sphere is far smaller than the wavelength, and a value for a range is a mean over photon energy.", "The lowest plasmon is taken as the first energy at which ε₁ rises through zero with an ε₂ under 2, or under 5 if that zero is sharp. The strongest peak of energy loss can lie far higher. Over 8 eV ε₁ often grazes zero, so the plasmon can be many eV wide, and another zero could have counted. Its energy hasn't been tested against measurement."], "structure": {"cell": {"a": 5.685, "c": 4.201}, "sites": [["Sr", "1a", 0, 0, 0], ["Zn", "2c", "1/3", "2/3", 0], ["Al", "3g", 0.5, 0, 0.5]], "relaxed_in": "r²SCAN", "starting_structure": "a calculated one from the Alexandria database"}, "values": {"unscreened_plasma_energy_of_free_electrons_eV": 6.36, "polarisation_of_plasmon_and_onset": "none, as they are those of the mean ε", "lowest_plasmon_eV": 12.68, "interband_onset_eV": null, "reflectance_percent": {"450 nm": 70, "550 nm": 66, "633 nm": 67, "650 nm": 66}, "permittivity_at_633_nm": {"ε1": -9.1, "ε2": 27}, "interband_ε2": {"0.5 eV": 73, "0.75 eV": 54, "1 eV": 33, "1.25 eV": 21, "1.5 eV": 21, "2 eV": 26, "3 eV": 14, "5 eV": 3.4}, "plasmonic_quality_−ε1/ε2_at_633_nm": 0.34, "colour_CIELAB": {"L*": 85, "a*": 2, "b*": -2, "C*": 3}, "sunlight_absorbed_by_an_opaque_piece_percent": 30, "daylight_through_a_10_nm_film_percent": 15, "width_of_hyperbolic_range_eV": 0.0, "absorption_of_a_small_sphere_in_water_um2_per_um3": {"400 to 700 nm": 11, "700 to 1350 nm": 4.5}, "mean_interband_ε2_from_800_to_2500_nm": 38}, "ground_state": {"method": "r²SCAN", "program": "dft", "energy_above_hull_meV_per_atom": 50, "magnetic_order": "none"}, "notes_on_the_results": {"notes": ["The free electrons' plasma energy is 6.36 eV (6.3 across c and 6.4 along c). With the transitions between bands, the lowest plasmon lies at 12.68 eV, where the mean ε₁ rises through zero and ε₂, with the free electrons' part, is 0.32.", "Up to 8 eV, the mean ε₂ of the transitions between bands has a local peak of 31 at 1.8 eV. It is already over 1 at 0.3 eV, the lowest energy that is looked at, so no onset is given. A clear window, in which it stays under 1 just above the plasmon, is looked for only where the plasmon lies under 5 eV.", "At 633 nm, by axis, ε is −14 + 24i across c and 1.3 + 33i along c. Depending on the polarisation, it reflects 69% across c and 61% along c, a contrast of 9 points by the unrounded values.", "Between 0.5 and 5 eV, a small sphere of it in water absorbs with its most prominent peak at 1.48 eV, where its cross-section for each volume is 7.4 μm² per μm³ and ε is −2.9 + 19i for the polarisation that absorbs most. By 5 eV that cross-section has risen further, to 86. The sphere's plasmon needs ε₁ near −3.5 and a small ε₂.", "From 1.52 eV to 2.08 eV, ε₁ is negative for one polarisation and positive for another. But to count as hyperbolic it has to be larger in size than ε₂ in both, and no such range is 0.05 eV wide. Within that stretch it comes nearest at 1.62 eV, where ε is −4.7 + 29i across c and 4.1 + 26i along c."]}, "run_times": {"this_property": ["r²SCAN single point with independent-particle optics (6 atoms, 640 k-points, 64 bands, k·p interpolation between the k-points): 23 s on 4 vCPUs (AMD EPYC)."]}}